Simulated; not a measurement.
{"formula": "MgCuSb", "space_group": "F-43m", "property": "surface energy and work function", "of": {"face": "(1 1 1)", "terminations": ["half a plane of Mg, with Sb at 1.79 Å beneath it as cut", "half a plane of Mg, with Cu at 0.89 Å beneath it as cut"]}, "method": {"name": "r²SCAN on a slab", "program": "dft", "known_error": "In our r²SCAN tests, work functions were 0.2 eV too low on average and up to 0.7 (37 faces of 16 crystals), and five elements' mean surface energies within 21% of measurement; compounds' are untested."}, "notes": ["The surface stress is rough: in our test on one face of a metal, it went from 0.8 to 1.9 N/m with the mesh and the thickness.", "The cut leaves half of one plane on each side, and a face that ends in a whole plane can have very different values.", "The cut breaks 18.1 Mg–Sb (3.09 Å), 12.1 Mg–Cu (2.68 Å) and 6.0 Cu–Sb (2.68 Å) bonds per nm², for the two new faces together.", "The slab's two sides differ, so its energy and stress are their means, and any pair of numbers is in the order of the terminations.", "The slab is bare and stoichiometric. A learned potential (PET-OMat) chose its cut and starting positions, from which r²SCAN relaxed it, with its middle held. A reconstruction may have been missed, and no other thickness was tried.", "The values leave out spin–orbit coupling."], "structure": {"cell": {"a": 6.186}, "sites": [["Mg", "4a", 0, 0, 0], ["Cu", "4c", 0.25, 0.25, 0.25], ["Sb", "4b", 0.5, 0.5, 0.5]], "relaxed_in": "r²SCAN", "starting_structure": "a measured one from the Crystallography Open Database", "slab": {"atoms": 24, "thickness_A": 14.3, "surface_cell": {"a": 4.37, "b": 7.58, "gamma": 90.0}}}, "values": {"mean_surface_energy_J_per_m2": 0.99, "work_function_eV": [3.12, 3.02], "mean_tensile_surface_stress_averaged_over_directions_N_per_m": 0.0, "outer_atoms_move_out_from_slab_middle_A": [{"Mg": -0.34}, {"Mg": -0.46}]}, "ground_state": {"method": "r²SCAN", "program": "dft", "energy_above_hull_meV_per_atom": 0, "magnetic_order": "none"}, "notes_on_the_results": {"notes": ["Another cut of this face gives 1.14 J/m², as the mean of its two sides."]}, "run_times": {"this_property": ["The learned potential PET-OMat, first guess at the structure, which DFT may not use (3 atoms): 11 s on 4 vCPUs (AMD EPYC).", "The learned potential PET-OMat, screening and relaxations of candidate slabs, 3 runs (at most 112 atoms): from 21 s (1 face) to 81 s (7 faces) on 16 vCPUs (Intel Xeon), summing to 2.2 min.", "r²SCAN relaxation in a fixed cell, 4 runs (cell with vacuum): from 14 s (12 atoms, 81 k-points, 4 steps) to 55 s (24 atoms, 45 k-points, 5 steps) on 16 vCPUs (AMD EPYC), summing to 2.8 min.", "r²SCAN single point, 3 runs (cell with vacuum): from 41 s (21 atoms, 117 k-points) to 76 s (24 atoms, 104 k-points) on 16 vCPUs (AMD EPYC), summing to 2.8 min.", "r²SCAN single point, 5 runs: from 33 s (12 atoms, 169 k-points, cell with vacuum) to 2.7 min (6 atoms, 1,976 k-points) on 4 vCPUs (AMD EPYC), summing to 6.3 min.", "Together these used 2.5 vCPU-hours.", "These runs were for 4 cuts of its faces together."]}}